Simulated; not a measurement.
{"formula": "CsNiFe2Cl8", "space_group": "C2/m", "property": "magnetic ground state among collinear orders", "method": {"name": "r²SCAN+U+rVV10 (U = 2.4 eV on Ni and 2.5 eV on Fe)", "program": "dft", "known_error": "On oxides and halides with a U in our tests, it told rightly whether a magnet has a net moment or is an antiferromagnet in 158 of 184, missed measured ordered moments by 0.3 μB on average, and gave an order to 10 of 11 that really have none. Its competing phases and elements may have used any of our builds. Put on one zero, their energies agreed within 0.13 meV per atom in nine of ten, but about one magnetic run in fifty ended in another state."}, "notes": ["The moments are spins alone, and a site's is that within a sphere whose radius is about 0.4 of its atom's shortest bond.", "A label such as Cl1 counts that element's sites, in the structure's order."], "caution": "Some of these results are doubtful; see the notes after them.", "values": {"magnetic_order": "ferrimagnetic", "kind_of_order_is_decided_in_this_method": false, "net_moment_μB_per_formula_unit": 7.0, "magnetisation_T": 0.25, "site_moments_μB": {"Ni": -1.65, "Fe": 3.7, "Cl1": 0.06, "Cl2": 0.1, "Cl3": 0.04}, "spin_polarisation_at_fermi_level_percent": -100, "whole_band_gap_of_the_insulating_spin_eV": 3.06, "list_of_orders": [{"order": "the ground state's order (spins opposed in all of the Fe–Ni pairs at 4.07 Å, all at 4.15 Å and none of the Fe–Fe pairs at 5.68 Å)", "energy_meV_per_magnetic_atom": -40}, {"order": "spins opposed in all of the Fe–Ni pairs at 4.07 Å, all at 4.15 Å and all of the Fe–Fe pairs at 5.68 Å", "energy_meV_per_magnetic_atom": -39}, {"order": "spins opposed in all of the Fe–Ni pairs at 4.07 Å, half at 4.15 Å and none of the Fe–Fe pairs at 5.68 Å", "energy_meV_per_magnetic_atom": -22}, {"order": "parallel spins", "energy_meV_per_magnetic_atom": 0}]}, "structure": {"cell": {"a": 10.187, "b": 6.896, "c": 9.365, "beta": 101.57}, "sites": [["Cs", "2a", 0, 0, 0], ["Ni", "2c", 0, 0, 0.5], ["Fe", "4i", 0.3949, 0, 0.6955], ["Cl", "4i", 0.2322, 0, 0.4916], ["Cl", "4i", 0.327, 0, 0.9067], ["Cl", "8j", 0.0374, 0.2454, 0.6882]], "relaxed_in": "r²SCAN+U+rVV10 (U = 2.4 eV on Ni and 2.5 eV on Fe)", "starting_structure": "a calculated one from the Alexandria database"}, "ground_state": {"method": "r²SCAN+U+rVV10", "program": "dft", "energy_above_hull_meV_per_atom": 99}, "notes_on_the_results": {"notes": ["By their coarse meshes of k-points, the list's energies can be several meV off.", "The polarisation is averaged over about 0.1 eV, and is negative since it favours the minority spin.", "The magnetic order is undecided, since the lowest states are too close to rank with confidence. One of them has opposed spins and no net moment, and the values are for another. Spins are opposed in all of the Fe–Ni pairs at 4.07 Å and in all at 4.14 Å.", "This is the lowest state found from 20 collinear starts. The list's distances and energies, per Ni or Fe atom, are from rougher runs with fewer k-points, on the structure relaxed from parallel spins. With the two compared states relaxed and with the full k-points, this state lies 41 meV per Ni or Fe atom below parallel spins. The list leaves out further states, from −22 up.", "The electrons with a U may settle in several states, and this is the lowest that a search found in this cell.", "The ground state's Fermi level lies about 0.1 eV above a gap of about 1.2 eV, with 1 electron between them for every 12 atoms, and about 0.1 eV below a gap of about 1.5 eV, with 1 hole between them for every 12 atoms. It is a half-metal, with its gap in the majority spin.", "The crystal comes out as a metal with its U, which suits insulators: a U favours moments, and an order of charges or orbitals that would open a gap can be missed."]}}